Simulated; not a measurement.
{"formula": "Cs2Zn5(HPO4)6·4H2O", "space_group": "P-1", "property": "effective masses", "method": {"name": "r²SCAN+rVV10 without spin–orbit coupling or phonons, as the bare bands' conductivity masses, averaged over each edge's carriers at 300 K", "program": "The DFT code and BoltzTraP2 26.3.1", "known_error": "We have no test on bands as narrow as its holes', whose masses depend strongly on the functional, and whose real carriers often hop as small polarons, while in our tests the electrons' masses of 12 semiconductors were 8% off HSE06's."}, "notes": ["A carrier's mass is the harmonic mean over directions.", "The distance to the next band is the least at one k-point, among the states within 0.1 eV of the edge.", "A density-of-states mass gives the effective density of states at 300 K, and can lie under the conductivity mass where a band isn't parabolic.", "Coordinates of k are in the reciprocal axes of the conventional cell.", "The remaining notes are on the crystal's structure and ground state.", "The gap in r²SCAN+rVV10 is typically 20 to 30% too narrow, by our tests."], "caution": "The crystal's structure or ground state is in some doubt; see the notes after the results.", "values": {"electron_mass_mₑ": 0.51, "electron_masses_by_direction_mₑ": {"at 11° from [101]": 0.49, "at 20° from a": 0.52, "at 12° from the normal to the ac plane": 0.54}, "electron_density_of_states_mass_mₑ": 0.51, "effective_density_of_conduction_states_at_300_K_per_cm3": 9.1e+18, "conduction_bottom_at": "Γ", "distance_to_the_next_conduction_band_eV": 1.92, "hole_mass_mₑ": 26, "hole_masses_by_direction_mₑ": {"at 23° from the normal to the ab plane": 20, "at 22° from a": 24, "at 22° from the normal to the ac plane": 42}, "hole_density_of_states_mass_mₑ": 16, "effective_density_of_valence_states_at_300_K_per_cm3": 1.6e+21, "valence_top_at": "near k = (0.19, −0.28, 0.5)", "distance_to_the_next_valence_band_eV": 0.01}, "structure": {"cell": {"a": 8.27, "b": 9.663, "c": 9.889, "alpha": 111.15, "beta": 111.89, "gamma": 97.14}, "sites": [["Cs", "2i", 0.4795, 0.9934, 0.7665], ["Zn", "1a", 0, 0, 0], ["Zn", "2i", 0.0508, 0.6631, 0.223], ["Zn", "2i", 0.4287, 0.3279, 0.5729], ["H", "2i", 0.0382, 0.8762, 0.5249], ["H", "2i", 0.1043, 0.8385, 0.786], ["H", "2i", 0.1477, 0.7603, 0.9029], ["H", "2i", 0.1283, 0.5504, 0.6457], ["H", "2i", 0.2108, 0.2684, 0.0509], ["H", "2i", 0.2416, 0.2695, 0.2166], ["H", "2i", 0.4171, 0.5645, 0.8956], ["P", "2i", 0.1271, 0.0139, 0.3649], ["P", "2i", 0.2262, 0.5487, 0.4628], ["P", "2i", 0.3163, 0.5633, 0.072], ["O", "2i", 0.0219, 0.898, 0.6267], ["O", "2i", 0.0388, 0.5251, 0.3272], ["O", "2i", 0.0701, 0.8637, 0.3798], ["O", "2i", 0.1244, 0.9781, 0.2027], ["O", "2i", 0.1526, 0.8599, 0.9004], ["O", "2i", 0.1831, 0.3991, 0.9638], ["O", "2i", 0.2243, 0.2023, 0.1077], ["O", "2i", 0.2217, 0.6124, 0.6319], ["O", "2i", 0.2378, 0.6821, 0.1538], ["O", "2i", 0.2674, 0.393, 0.424], ["O", "2i", 0.3117, 0.1146, 0.5101], ["O", "2i", 0.3696, 0.6313, 0.9658], ["O", "2i", 0.3702, 0.6781, 0.4823], ["O", "2i", 0.4892, 0.5528, 0.1961]], "relaxed_in": "r²SCAN+rVV10", "starting_structure": "a calculated one from the Materials Project"}, "ground_state": {"method": "r²SCAN+rVV10", "program": "dft", "energy_above_hull_meV_per_atom": 4, "magnetic_order": "none"}, "notes_on_the_results": {"notes": ["The remaining notes are on the crystal's structure and ground state.", "Learned potentials relaxed some other structures of this formula and put them higher, and DFT didn't calculate them, so one may still be lower."]}, "run_times": {"this_property": ["r²SCAN+rVV10 single point with band energies, 6 runs (55 atoms, 18 k-points): from 13 s (bands at 1 k-point) to 82 s (bands at 320 k-points) on 16 vCPUs (AMD EPYC), summing to 5.8 min.", "BoltzTraP2, band interpolation and Boltzmann transport (55 atoms, 10 bands, 546 irreducible k-points): 6 s on 4 vCPUs (AMD EPYC).", "Together these used 93 vCPU-minutes."]}}